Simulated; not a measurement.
{"formula": "MnRuRhZn", "space_group": "F-43m", "property": "plasma frequency and Fermi velocity", "method": {"name": "r²SCAN", "program": "The DFT code and BoltzTraP2 26.3.1", "known_error": "In our tests on 28 metals, its plasma frequencies missed the measured ones by 13% in the median and were mostly too high, most of all in the magnets Fe and FeSn, at 1.7 and 2.6 times the measured."}, "notes": ["BoltzTraP2 interpolated the bands from 213 irreducible k-points. The sums over the Fermi surface are at 300 K, without spin–orbit coupling, averaged over magnetic domains. The plasma frequency is Drude's, unscreened. All electrons are taken to have one mean free path λ, which isn't calculated. Correlations that make electrons heavier are left out.", "These are the figures of the magnetic order that is given, and can change much with that order.", "The remaining notes are on the crystal's structure and ground state.", "r²SCAN can give a metal moments that are too large, or that the real one lacks, and can choose the wrong order."], "structure": {"cell": {"a": 5.964}, "sites": [["Mn", "4a", 0, 0, 0], ["Ru", "4c", 0.25, 0.25, 0.25], ["Rh", "4d", 0.75, 0.75, 0.75], ["Zn", "4b", 0.5, 0.5, 0.5]], "relaxed_in": "r²SCAN", "starting_structure": "a calculated one from the Alexandria database"}, "values": {"plasma_frequency_eV": 3.18, "rms_fermi_velocity_1e5_m_per_s": 3.02, "resistivity_times_mean_free_path_1e-16_ohm_m2": 15.5}, "ground_state": {"method": "r²SCAN", "program": "dft", "energy_above_hull_meV_per_atom": 63, "magnetic_order": "antiferromagnetic"}, "notes_on_the_results": {"notes": ["On their own k-mesh, these sums have 0.56 states per eV and atom at the Fermi level."]}, "run_times": {"this_property": ["r²SCAN single point with band energies, 3 runs (8 atoms, 864 k-points, spin-polarised): from 14 s (bands at 98 k-points) to 35 s (bands at 320 k-points) on 16 vCPUs (AMD EPYC), summing to 68 s.", "BoltzTraP2, band interpolation and Boltzmann transport, 2 runs (8 atoms, 16 bands): 5 s (98 irreducible k-points) and 6 s (213 irreducible k-points) on 4 vCPUs (Intel Xeon).", "Together these used 19 vCPU-minutes."]}}